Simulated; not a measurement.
{"formula": "K2Ga2O(BO3)2", "space_group": "P321", "property": "Bader charges", "method": {"name": "r²SCAN, with Bader's analysis of the density", "program": "our DFT code", "known_error": "In our tests on over 100 crystals, our DFT code's and VASP's mean charges of an element differed by 0.01 e in the median, and by about 0.3 e at most, in perchlorates, where our DFT code's match a calculation with all the electrons."}, "notes": ["Sites are numbered by element in the order of the structure's list, and are given only where an element's atoms differ by 0.05 e or more.", "A Bader charge is not an oxidation state: in a salt it's usually smaller, and in an alloy it also counts how the atoms share the space.", "Our own script averages the atoms' charges, and gives any maximum of the density on a bond between two like atoms of a non-metal or metalloid to those atoms.", "The remaining notes are on the crystal's structure and ground state.", "The gap in r²SCAN is typically 20 to 30% too narrow, by our tests."], "values": {"mean_charges_e": {"K": 0.87, "Ga": 1.98, "B": 2.42, "O": -1.51}, "charges_of_unlike_sites_e": {"O1": -1.39, "O2": -1.39, "O3": -1.53, "O4": -1.52, "O5": -1.53}, "mean_basin_volumes_Å3": {"K": 19.8, "Ga": 8.7, "B": 1.8, "O": 17.6}}, "structure": {"cell": {"a": 8.569, "c": 8.721}, "sites": [["K", "3e", 0.3518, 0, 0], ["K", "3f", 0.3208, 0, 0.5], ["Ga", "2c", 0, 0, 0.2054], ["Ga", "2d", "1/3", "2/3", 0.2723], ["Ga", "2d", "1/3", "2/3", 0.6849], ["B", "6g", -0.0002, 0.6647, 0.7571], ["O", "1a", 0, 0, 0], ["O", "2d", "1/3", "2/3", 0.4785], ["O", "6g", 0.0741, 0.8446, 0.7229], ["O", "6g", 0.1022, 0.5824, 0.7531], ["O", "6g", 0.1792, 0.7425, 0.2029]], "relaxed_in": "r²SCAN", "starting_structure": "a measured one from the Crystallography Open Database"}, "ground_state": {"method": "r²SCAN", "program": "our DFT code", "energy_above_hull_meV_per_atom": 0, "magnetic_order": "none"}, "run_times": {"this_property": ["Our DFT code, r²SCAN single point with Bader charges (39 atoms, 5×5×5 k-mesh): 30 s on 16 vCPUs (AMD EPYC)."]}}